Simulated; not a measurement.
{"formula": "NaAsS2", "space_group": "P2_1/c", "property": "relaxed structure and ground state", "method": {"name": "BEEF-vdW", "program": "VASP 6.6.1", "in_general": "The crystal is relaxed with density functional theory in VASP, a plane-wave PAW code, using BEEF-vdW, a nonlocal van der Waals functional that was trained on molecules, solids and surfaces, with spin. DFT starts from a learned potential's guess (PET-MAD or PET-OMat) where that lies near the starting structure, and from the starting structure too where the guess goes far. A few collinear magnetic orders are tried wherever a moment survives, and the relaxation keeps the starting symmetry unless such an order lowers it. All this is at 0 K, for perfectly ordered crystals, without zero-point energy, spin–orbit coupling or a Hubbard U. VASP gives the energies, forces and stresses, and our own optimiser moves the atoms and the cell, with the stress corrected for the finite cutoff."}, "structure": {"cell": {"a": 5.924, "b": 11.771, "c": 5.711, "beta": 88.25}, "sites": [["Na", "4e", -0.0147, 0.125, 0.256], ["As", "4e", 0.4243, 0.1455, 0.7227], ["S", "4e", 0.0559, 0.1262, 0.7546], ["S", "4e", 0.5124, 0.661, 0.1881]], "relaxed_in": "BEEF-vdW", "starting_structure": "a measured one from the Crystallography Open Database", "before_relaxation": {"space_group": "P2_1/c", "cell": {"a": 5.859, "b": 11.291, "c": 5.569, "beta": 92.95}, "sites": [["Na", "4e", 0.0095, 0.1246, 0.2687], ["As", "4e", 0.4606, 0.1416, 0.7779], ["S", "4e", 0.0922, 0.1242, 0.7753], ["S", "4e", 0.4768, 0.6607, 0.1303]]}}, "values": {"volume_Å3_per_atom": 24.88, "density_g_per_cm3": 2.7, "formation_energy_eV_per_atom": -0.65, "band_gap_eV": 1.33, "least_direct_gap_eV": 1.33, "magnetic_order": "none"}, "measured": ["Measured at an unlisted temperature: a = 5.859 Å, b = 11.291 Å, c = 5.569 Å and β = 92.95° (Palazzi and Jaulmes, Acta Crystallographica B 33, 908, 1977; COD 2107325). The relaxed volume is 8.2% larger. In the measured cell, the relaxed fractional coordinates put every atom within 0.38 Å of its measured place."], "notes_on_the_results": {"notes": ["Relaxed NaAsS₂: space group P2_1/c, 16 atoms in the primitive cell, 24.88 Å³ per atom, 2.70 g/cm³", "Neighbours: Na has 6 S at 2.88 to 3.03 Å [NaS₆ octahedron, angles 74 to 103°]. As has 3 S (1 at 2.20 and 2 at 2.37 Å) [AsS₃ trigonal pyramid]. S1 has 1 As at 2.20 Å and 4 Na at 2.88 to 2.97 Å. S2 has 2 As at 2.37 Å (105° apart) and 2 Na at 2.99 and 3.03 Å.", "DFT ends in this structure both from the starting structure and from a learned potential's guess.", "Formation energy: −0.650 eV per atom, from bcc Na (space group Im-3m), grey As (space group R-3m) and orthorhombic S₈ (space group Fddd).", "Magnetism: no moments survive from a start with parallel spins.", "Band gap (BEEF-vdW): 1.33 eV, direct, at the zone-boundary point k = (0.5, 0, 0). Here k is in the reciprocal axes of the conventional cell."]}, "run_times": {"this_calculation": ["VASP, BEEF-vdW single point, 3 runs (16 atoms): from 72 s (16 k-points, spin-polarised, light settings) to 88 s (18 k-points, spin-polarised, light settings) on 32 vCPUs, summing to 4.0 min.", "The learned potential PET-OMat, finite-difference Hessian to precondition DFT's relaxation, 2 runs (16 atoms): 9 to 10 s each on 4 vCPUs (AMD EPYC).", "VASP, BEEF-vdW relaxation, 2 runs (16 atoms): 2.7 min (8 k-points, 6 steps) and 4.0 min (18 k-points, 5 steps) on 32 vCPUs (Intel Xeon).", "VASP, BEEF-vdW single point with band energies (16 atoms, 24 k-points, bands at 57 k-points): 2.6 min on 32 vCPUs (AMD EPYC).", "Together these used 7.1 vCPU-hours."]}}